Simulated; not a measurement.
{"formula": "Ti5NbMn4", "space_group": "P4/mmm", "property": "magnetic moments under pressure", "method": {"name": "r²SCAN, from cells of slightly less and more volume with the shape and atoms relaxed, at 0 K", "program": "dft", "known_error": "In our tests of r²SCAN on three strongly magnetic metals, the net moment's fall with pressure was within 12% of the measured one in two of them, but three times too small in YFe₂, and in 29 crystals whose d ln m/d ln V was 1 or more, another meta-GGA found no magnetic order in half, and typically differed by a factor of two in the rest."}, "notes": ["r²SCAN can give V, Cr or Mn moments that are too large, or that the real metal lacks, and may then make it far too soft. In one test, on ten metals in which a third or more of the atoms were of those elements and had at least 1 μB, three bulk moduli were 24 to 43% below the measured ones, and the rest within 18%.", "The remaining notes are on the crystal's structure and ground state.", "r²SCAN can give a metal moments that are too large, or that the real one lacks, and can choose the wrong order."], "caution": "The crystal's structure or ground state is in some doubt; see the notes after the results.", "structure": {"cell": {"a": 3.005, "c": 15.97}, "sites": [["Ti", "1a", 0, 0, 0], ["Ti", "2g", 0, 0, 0.1932], ["Ti", "2g", 0, 0, 0.3748], ["Nb", "1d", 0.5, 0.5, 0.5], ["Mn", "2h", 0.5, 0.5, 0.0949], ["Mn", "2h", 0.5, 0.5, 0.2857]], "relaxed_in": "r²SCAN", "starting_structure": "a calculated one from the Alexandria database"}, "values": {"log_moment_slope_with_log_volume": 5.26, "hydrostatic_bulk_modulus_GPa": 109}, "ground_state": {"method": "r²SCAN", "program": "dft", "energy_above_hull_meV_per_atom": 19, "magnetic_order": "antiferromagnetic", "kind_of_order_is_decided_in_this_method": false}, "notes_on_the_results": {"notes": ["With 2% less and more volume (steps of 0.02 in ln V), and the shape and atoms relaxed, in the same magnetic order, the pressure changes by +2.40 and −1.95 GPa, which is a bulk modulus of 109 GPa. Each 1% of volume changes a by 0.33% and c by 0.34%.", "The integral of the spin density's size, which is 1.09 μB per atom, changes by −10.04% when squeezed and by +11.01% when stretched, so d ln m/d ln V is 5.26.", "The remaining notes are on the crystal's structure and ground state.", "The magnetic order is undecided, since the lowest states are too close to rank with confidence."]}, "run_times": {"this_property": ["r²SCAN relaxation in a fixed cell, 7 runs (20 atoms, 288 k-points, spin-polarised): from 50 s (2 steps) to 1.8 min (4 steps) on 16 vCPUs (AMD EPYC), summing to 9.5 min."]}}